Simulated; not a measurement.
{"material": "amorphous SiO₂/largely crystalline HfO₂ with an oxide layer of 50% Ba and 50% Ca", "family": "dipole layers between amorphous silica and largely crystalline hafnia", "design": {"dopant": "Ca", "codopant": "Ba", "share": 50}, "added_cations_1e14_per_cm2": {"Ba": 3.63, "Ca": 3.63}, "method": "Learned potentials made this structure. NEP89 quenched the two films, and PET-MAD relaxed them, and then, with every mass set to 25 u, melted the middle of the stack at 5000 K, held it at 3200 K for 4.5 ps, cooled it to 1400 K in 9 ps and then to 100 K, and relaxed it. r²SCAN at 500 eV (PAW, Γ point, dipole correction) then relaxed it for up to 12 steps, towards 0.12 eV/Å. Atoms tagged 0 stayed where the potentials put them, and those tagged 2 moved as one body. The undoped stacks' and crystalline oxides' values were calculated beforehand in the DFT code, with the same PAW files. A threshold shift is the vacuum step of a blank, which is the same stack with a layer of HfO₂, less this stack's.", "check_against_measurements": "This method missed its check: for six elements, differences between mean shifts were 0.32 V off, where 0.25 was allowed and predicting no change gives 0.44. That supports a large change's direction, and not its size. The other quantities are unchecked. No measured shift was compared for Ba. No measured shift was compared for Ca.", "limits": "There is no silicon channel, gate metal or fixed charge, and the layer was put at the interface by hand. The potentials have no explicit long-range electrostatics. PET-MAD's energies favour large dipoles more than r²SCAN's do, so it probably exaggerates differences between layers. The slab's free faces can set its gap. The melt's height is fixed by an assumed volume for each oxide, which the added thickness mostly repeats.", "note": "This is one small glass. Its step scatters from glass to glass by 0.6 to 1.2 V, depending on the layer, so only the mean of many is a prediction. A state's shares are as the DFT code divides it among the atoms, and another division would give other shares.", "zero_of_the_shifts": "The blank only adds HfO₂ to HfO₂, which should shift nothing, yet its vacuum step lies 0.26 ± 0.05 V from that of the stack with no layer, for an unknown cause. So the zero of these shifts is unsure by about that much, and those from the blank were mostly more negative than the measured ones.", "threshold_shift_of_all_cells_V": {"mean": -1.093, "standard_error": 0.077, "cells": 128, "mean_from_the_stack_with_no_layer": -0.828}, "r2SCAN": {"vacuum_step_hafnia_less_silica_eV": -0.795, "slab_gap_eV": 4.191, "highest_filled_state_shares": {"Si": 0.0, "O": 0.93, "Hf": 0.03, "Ca": 0.01, "Ba": 0.03}, "lowest_empty_state_shares": {"Si": 0.0, "O": 0.39, "Hf": 0.61, "Ca": 0.0, "Ba": 0.0}, "threshold_shift_V": -1.118, "largest_force_left_eV_per_angstrom": 0.211, "dopants": {"Ba": {"effective_coordination_number": 6.29, "oxygen_bond_angstrom": 2.752, "share_of_its_oxygens_on_Si": 0.62, "share_of_its_oxygens_on_Hf": 0.38}, "Ca": {"effective_coordination_number": 4.72, "oxygen_bond_angstrom": 2.34, "share_of_its_oxygens_on_Si": 0.5, "share_of_its_oxygens_on_Hf": 0.5}}, "Si_O_Si_bridges": 44, "oxygens_on_one_Si": 8, "O_O_bonds": 0}, "structure_from_the_learned_potentials": {"cell_angstrom": [10.5, 10.5, 29.0], "elements": "Si Si O O O O Si Si O Si Si Si O O Si O O O O O Si Si Si O Si Si O O Si Si O Si O O O O O Si Si O O O O O O O O O O O Si O Si O O O Si O O O Si O O O O O O O O Si Si O O O O O O O O Hf Hf O Hf Hf O O Hf O O Hf Hf O O O Hf O O O O O O O Hf O O Hf Hf Hf Hf O O Hf Hf O O O Hf Hf O O O O O O Hf O O Hf Hf O O O O Hf O O Hf O O O Hf O Hf O O Ca Ba Ba O O O O Ca Ba O O Ca Ca Ba O", "tags": "0101000101110111110101010110000011101111000110111011010110100001100110101222221122222221122112121212111111122221122122211121221212122111112211111111111111111111", "positions_angstrom": [[0.085, 1.847, 6.224], [1.068, 8.197, 9.261], [5.733, 1.923, 8.886], [1.81, 1.33, 10.86], [9.48, 2.924, 5.593], [9.494, 8.159, 6.164], [8.336, 3.964, 6.22], [0.937, 0.037, 11.302], [6.788, 7.422, 5.934], [3.145, 2.235, 11.016], [5.883, 1.696, 10.564], [2.615, 9.462, 13.498], [6.843, 3.628, 5.645], [3.636, 6.16, 11.622], [4.312, 7.657, 11.379], [3.066, 3.331, 12.211], [4.948, 4.376, 13.682], [8.182, 7.362, 13.038], [8.656, 5.58, 6.115], [7.246, 4.908, 12.698], [0.212, 9.227, 6.515], [10.438, 4.087, 11.437], [4.4, 2.756, 8.491], [10.465, 2.973, 12.554], [8.275, 7.118, 6.596], [8.703, 7.604, 9.647], [1.396, 9.233, 10.458], [4.267, 8.167, 5.152], [3.259, 9.254, 5.903], [3.869, 7.798, 8.271], [1.657, 8.867, 5.791], [5.261, 3.991, 5.906], [6.794, 2.528, 13.917], [7.887, 6.587, 10.594], [1.224, 10.136, 12.852], [4.216, 2.88, 5.281], [5.743, 7.738, 12.151], [6.704, 8.064, 13.458], [8.19, 6.022, 12.073], [3.48, 3.186, 9.731], [1.594, 2.156, 5.675], [10.28, 0.24, 6.028], [2.362, 7.375, 8.699], [4.547, 7.947, 9.782], [3.292, 0.145, 14.357], [8.092, 7.309, 8.216], [8.572, 1.35, 9.139], [3.442, 8.744, 12.253], [6.087, 3.093, 11.362], [3.715, 9.208, 7.473], [6.171, 3.663, 12.924], [8.4, 9.174, 9.923], [5.203, 6.975, 5.832], [9.69, 5.439, 12.091], [8.313, 3.641, 7.8], [7.049, 0.634, 10.993], [8.475, 0.238, 10.29], [0.012, 2.103, 7.825], [10.305, 7.28, 9.72], [4.516, 6.73, 7.271], [3.172, 1.799, 5.952], [5.078, 5.465, 5.206], [3.427, 1.845, 7.563], [1.374, 4.801, 11.033], [9.765, 3.601, 10.0], [3.462, 0.288, 5.395], [4.916, 3.97, 7.518], [2.183, 8.288, 14.532], [4.409, 1.19, 11.116], [9.313, 2.744, 8.694], [2.58, 4.944, 12.109], [0.502, 9.185, 8.133], [0.657, 0.557, 17.883], [4.393, 4.243, 22.035], [1.916, 2.488, 23.792], [4.725, 5.993, 23.846], [9.975, 2.485, 23.847], [1.917, 5.99, 23.793], [2.844, 4.155, 18.148], [9.461, 6.028, 18.204], [3.282, 9.49, 22.319], [7.165, 9.491, 23.791], [5.87, 7.739, 23.421], [0.619, 4.235, 23.422], [4.393, 0.741, 22.036], [1.865, 7.74, 21.834], [0.618, 7.736, 23.421], [8.195, 8.004, 18.194], [8.484, 0.784, 18.105], [0.621, 0.736, 23.422], [8.533, 9.488, 22.319], [8.829, 6.149, 16.356], [5.927, 2.19, 19.352], [9.645, 0.737, 22.034], [4.225, 2.627, 18.348], [7.116, 7.736, 21.834], [6.158, 7.195, 14.706], [1.916, 9.488, 23.792], [0.554, 9.49, 19.833], [7.167, 5.991, 23.794], [8.215, 3.905, 18.041], [0.281, 7.644, 18.031], [7.081, 4.018, 19.647], [3.074, 9.45, 20.199], [5.409, 7.392, 18.705], [1.575, 7.719, 19.695], [1.496, 4.279, 19.687], [3.282, 5.992, 22.32], [5.868, 0.739, 23.422], [4.724, 9.489, 23.846], [7.163, 2.488, 23.791], [4.405, 9.351, 18.434], [9.711, 9.529, 18.203], [9.976, 5.986, 23.844], [1.865, 4.239, 21.836], [10.347, 2.453, 15.979], [8.532, 2.486, 22.32], [8.533, 5.987, 22.319], [4.722, 2.492, 23.848], [8.389, 9.51, 20.208], [3.054, 2.47, 20.18], [9.781, 9.351, 16.196], [9.643, 4.235, 22.036], [8.314, 2.478, 20.272], [3.283, 2.491, 22.319], [7.115, 0.738, 21.835], [0.565, 2.442, 19.59], [5.868, 4.24, 23.423], [9.883, 2.482, 17.832], [7.113, 4.24, 21.836], [7.966, 5.958, 19.934], [1.865, 0.741, 21.835], [9.644, 7.738, 22.032], [7.02, 7.92, 19.758], [3.333, 0.665, 18.227], [2.978, 6.02, 20.08], [7.292, 0.759, 19.737], [5.418, 4.562, 18.622], [4.394, 7.741, 22.033], [9.975, 9.486, 23.846], [1.784, 0.71, 19.658], [0.396, 6.015, 19.978], [3.986, 5.987, 18.175], [5.911, 9.721, 19.713], [4.636, 2.455, 16.446], [1.688, 9.591, 16.363], [9.171, 1.312, 13.979], [6.572, 4.62, 15.897], [5.438, 9.702, 16.806], [0.22, 4.432, 18.004], [4.083, 5.715, 16.285], [9.821, 0.343, 11.238], [4.01, 6.523, 14.302], [2.473, 3.222, 15.1], [6.953, 9.561, 13.988], [2.116, 5.349, 13.594], [7.355, 8.497, 16.171], [5.374, 0.692, 15.066], [10.467, 6.812, 14.569], [2.913, 7.933, 18.019]]}, "structure_after_r2SCAN": {"cell_angstrom": [10.5, 10.5, 29.0], "elements": "Si Si O O O O Si Si O Si Si Si O O Si O O O O O Si Si Si O Si Si O O Si Si O Si O O O O O Si Si O O O O O O O O O O O Si O Si O O O Si O O O Si O O O O O O O O Si Si O O O O O O O O Hf Hf O Hf Hf O O Hf O O Hf Hf O O O Hf O O O O O O O Hf O O Hf Hf Hf Hf O O Hf Hf O O O Hf Hf O O O O O O Hf O O Hf Hf O O O O Hf O O Hf O O O Hf O Hf O O Ca Ba Ba O O O O Ca Ba O O Ca Ca Ba O", "tags": "0101000101110111110101010110000011101111000110111011010110100001100110101222221122222221122112121212111111122221122122211121221212122111112211111111111111111111", "positions_angstrom": [[0.085, 1.847, 6.224], [1.074, 8.191, 9.251], [5.733, 1.923, 8.886], [1.884, 1.279, 10.916], [9.48, 2.924, 5.593], [9.494, 8.159, 6.164], [8.336, 3.964, 6.22], [0.99, -0.006, 11.319], [6.788, 7.422, 5.934], [3.212, 2.196, 11.05], [5.941, 1.677, 10.535], [2.803, 9.437, 13.368], [6.843, 3.628, 5.645], [3.786, 6.097, 11.517], [4.442, 7.593, 11.316], [3.169, 3.304, 12.227], [5.136, 4.371, 13.567], [8.352, 7.322, 12.976], [8.656, 5.58, 6.115], [7.476, 4.815, 12.65], [0.212, 9.227, 6.515], [10.566, 4.083, 11.374], [4.4, 2.756, 8.491], [10.55, 2.96, 12.48], [8.275, 7.118, 6.596], [8.735, 7.576, 9.637], [1.418, 9.215, 10.44], [4.267, 8.167, 5.152], [3.259, 9.254, 5.903], [3.869, 7.798, 8.271], [1.657, 8.867, 5.791], [5.261, 3.991, 5.906], [6.927, 2.449, 13.766], [7.96, 6.532, 10.58], [1.284, 10.012, 12.849], [4.216, 2.88, 5.281], [5.847, 7.678, 12.145], [6.882, 7.996, 13.399], [8.367, 5.978, 12.039], [3.498, 3.144, 9.749], [1.594, 2.156, 5.675], [10.28, 0.24, 6.028], [2.362, 7.375, 8.699], [4.636, 7.919, 9.724], [3.435, 0.249, 14.053], [8.092, 7.309, 8.216], [8.595, 1.346, 9.16], [3.54, 8.709, 12.096], [6.208, 3.098, 11.257], [3.715, 9.208, 7.473], [6.332, 3.633, 12.817], [8.454, 9.15, 9.927], [5.203, 6.975, 5.832], [9.878, 5.457, 12.006], [8.313, 3.641, 7.8], [7.086, 0.596, 10.979], [8.52, 0.212, 10.295], [0.012, 2.103, 7.825], [10.333, 7.245, 9.684], [4.516, 6.73, 7.271], [3.172, 1.799, 5.952], [5.078, 5.465, 5.206], [3.427, 1.845, 7.563], [1.523, 4.747, 10.986], [9.83, 3.616, 9.959], [3.462, 0.288, 5.395], [4.916, 3.97, 7.518], [2.513, 8.34, 14.511], [4.494, 1.18, 11.137], [9.313, 2.744, 8.694], [2.726, 4.923, 12.068], [0.502, 9.185, 8.133], [0.835, 0.054, 17.875], [4.76, 3.687, 21.804], [2.283, 1.931, 23.562], [5.092, 5.436, 23.615], [10.342, 1.929, 23.616], [2.283, 5.434, 23.562], [3.168, 3.64, 17.938], [9.797, 5.405, 17.975], [3.649, 8.933, 22.088], [7.532, 8.935, 23.56], [6.237, 7.182, 23.19], [0.986, 3.679, 23.191], [4.76, 0.184, 21.805], [2.232, 7.184, 21.603], [0.985, 7.18, 23.19], [8.438, 7.497, 17.866], [8.695, 0.186, 17.835], [0.988, 0.18, 23.191], [8.9, 8.932, 22.088], [9.312, 5.494, 16.118], [6.255, 1.664, 19.135], [10.012, 0.181, 21.804], [4.551, 2.122, 18.143], [7.482, 7.18, 21.603], [6.4, 7.15, 14.683], [2.283, 8.932, 23.562], [0.907, 8.901, 19.677], [7.534, 5.435, 23.563], [8.517, 3.348, 17.798], [0.529, 7.071, 17.866], [7.409, 3.462, 19.423], [3.44, 8.962, 19.966], [5.74, 6.891, 18.399], [1.89, 7.144, 19.491], [1.845, 3.715, 19.498], [3.649, 5.436, 22.089], [6.235, 0.182, 23.191], [5.091, 8.933, 23.615], [7.53, 1.932, 23.56], [4.629, 8.836, 18.157], [10.054, 8.902, 18.05], [10.343, 5.43, 23.613], [2.232, 3.683, 21.605], [10.797, 1.721, 15.908], [8.899, 1.93, 22.09], [8.9, 5.431, 22.088], [5.089, 1.936, 23.617], [8.724, 8.946, 19.954], [3.399, 1.942, 19.969], [10.078, 8.997, 16.014], [10.01, 3.678, 21.805], [8.677, 1.91, 20.006], [3.649, 1.935, 22.088], [7.482, 0.182, 21.604], [0.885, 1.911, 19.479], [6.234, 3.684, 23.192], [10.167, 1.903, 17.762], [7.48, 3.684, 21.606], [8.292, 5.416, 19.664], [2.232, 0.185, 21.604], [10.01, 7.182, 21.801], [7.339, 7.376, 19.479], [3.553, 0.204, 17.976], [3.329, 5.449, 19.908], [7.583, 0.2, 19.499], [5.748, 4.058, 18.442], [4.761, 7.185, 21.802], [10.342, 8.93, 23.615], [2.118, 0.162, 19.491], [0.74, 5.432, 19.768], [4.3, 5.483, 18.025], [6.223, 9.178, 19.376], [4.935, 2.144, 16.247], [1.572, 10.222, 15.844], [9.256, 1.309, 13.814], [6.865, 4.457, 15.76], [5.567, 9.442, 16.557], [0.547, 3.811, 17.822], [4.303, 5.323, 16.11], [9.876, 0.32, 11.24], [4.218, 6.508, 14.316], [2.824, 3.259, 15.081], [7.146, 9.519, 13.855], [2.304, 5.387, 13.542], [7.583, 8.615, 16.069], [5.539, 0.546, 14.804], [10.74, 6.868, 14.56], [3.218, 7.315, 17.904]]}, "run_times": ["melt and quench of 2 cells with the learned potential PET-MAD, 64 runs (160 atoms): 1,966 to 6,242 s each on 4 vCPUs (AMD EPYC, Intel Xeon).", "r²SCAN relaxation, 128 runs (160 atoms): 118 to 1,112 s each on 16 vCPUs (AMD EPYC, Intel Xeon).", "HSE06 single point, 4 runs (160 atoms): 519 to 1,405 s each on 16 vCPUs (AMD EPYC, Intel Xeon)."]}